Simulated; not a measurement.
{"formula": "Y4NiAg3", "space_group": "P4/mmm", "property": "relaxed structure and formation energy", "method": {"name": "r²SCAN", "program": "dft", "known_error": "On alloys and other crystals with few anions or none in our tests, it missed measured formation enthalpies by 0.05 eV per atom and volumes by 1.5% on average. Its competing phases and elements may have used any of our builds. Put on one zero, their energies agreed within 0.13 meV per atom in nine of ten, but about one magnetic run in fifty ended in another state."}, "notes": ["A learned potential took the relaxation's first steps, and DFT finished it. No distortion of lower symmetry was looked for, except any that an order of spins or orbitals brings, so the crystal may be unstable against one.", "The hull is built from a list of measured and predicted phases of these elements, in the same method. Most of those were relaxed by a learned potential and then loosely by DFT, which in a few left the potential's cell as it was.", "In our tests the cohesive energies of 22 transition metals missed by 0.4 eV per atom on average, and a compound carries its elements' errors in proportion.", "The states at the Fermi level are averaged over about 0.1 eV.", "A label such as Y1 counts that element's sites, in the structure's order.", "The formation energy is relative to hcp Y (ferromagnetic in r²SCAN, unlike the real metal; the moments lower that metal by about 40 meV per Y atom), ferromagnetic fcc Ni and fcc Ag.", "Our list of phases has no other structure of this formula, so none was compared."], "values": {"formation_energy_eV_per_atom": -0.31, "energy_above_hull_meV_per_atom": 26, "cohesive_energy_eV_per_atom": 4.03, "band_gap_eV": 0.0, "states_at_fermi_level_per_eV_per_atom": 0.65, "unenhanced_sommerfeld_coefficient_mJ_per_K2_per_mol_of_atoms": 1.53, "density_g_per_cm3": 6.78, "volume_Å3_per_atom": 22.6, "magnetic_order": "none", "dimensions_of_bonding": 3, "is_polar": false, "nearest_neighbours_Å": {"Y–Ni": 2.98, "Y–Ag": 3.11}, "neighbours": {"Y1": "4 Ni at 2.98 Å, 4 Ag at 3.14 Å and 5 Y (1 at 3.23 and 4 at 3.53 Å)", "Y2": "8 Ag (4 at 3.11 and 4 at 3.12 Å) and 4 Y at 3.53 Å", "Ni": "8 Y at 2.98 Å and 2 Ag at 3.51 Å", "Ag1": "8 Y at 3.12 Å and 4 Ag at 3.53 Å", "Ag2": "8 Y (4 at 3.11 and 4 at 3.14 Å), 1 Ni at 3.51 Å and 4 Ag at 3.53 Å"}, "shortest_distances_of_other_pairs_Å": {"Ni–Ni": 3.53}, "lowest_mixture_of_other_formulas": [{"formula": "YAg", "space_group": "Pm-3m", "share_of_atoms": 0.75, "formation_energy_eV_per_atom": -0.323, "structure_is_from": "the Materials Project"}, {"formula": "YNi", "space_group": "Pnma", "share_of_atoms": 0.25, "formation_energy_eV_per_atom": -0.374, "structure_is_from": "the Materials Project"}], "energy_above_that_mixture_meV_per_atom": 26}, "structure": {"cell": {"a": 3.535, "c": 14.474}, "sites": [["Y", "2g", 0, 0, 0.1116], ["Y", "2g", 0, 0, 0.3712], ["Ni", "1c", 0.5, 0.5, 0], ["Ag", "1d", 0.5, 0.5, 0.5], ["Ag", "2h", 0.5, 0.5, 0.2428]], "relaxed_in": "r²SCAN", "before_relaxation": {"source": "a calculated one from the Alexandria database", "space_group": "P4/mmm", "cell": {"a": 3.568, "c": 14.486}, "sites": [["Y", "2g", 0, 0, 0.112], ["Y", "2g", 0, 0, 0.3708], ["Ni", "1c", 0.5, 0.5, 0], ["Ag", "1d", 0.5, 0.5, 0.5], ["Ag", "2h", 0.5, 0.5, 0.2429]]}}, "notes_on_the_results": {"notes": ["No lower state came from starting with parallel or opposed spins."]}, "run_times": {"relaxation_and_ground_state": ["The learned potential PET-OMat, first guess at the structure, which DFT may not use (8 atoms): 7 s on 4 vCPUs (Intel Xeon).", "r²SCAN single point, 11 runs: from 7 s (8 atoms, 256 k-points, light settings) to 46 s (16 atoms, 98 k-points, spin-polarised, light settings) on 4 vCPUs (AMD EPYC), summing to 3.2 min.", "r²SCAN single point (16 atoms, 128 k-points, spin-polarised, light settings): 20 s on 16 vCPUs (AMD EPYC).", "r²SCAN relaxation (8 atoms, 256 k-points, 5 steps): 26 s on 4 vCPUs (AMD EPYC).", "r²SCAN single point with band energies (8 atoms, 256 k-points, bands at 141 k-points): 10 s on 16 vCPUs (AMD EPYC).", "Together these used 23 vCPU-minutes."]}}